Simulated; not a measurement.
{"formula": "Zn3In2F8", "space_group": "C2/m", "property": "electric field gradients and quadrupole couplings", "method": {"name": "r²SCAN+rVV10", "program": "dft", "known_error": "In our tests on 74 crystals, 83 quadrupole couplings of various elements lay typically 10% from the measured ones, and within 25% four times in five, though small ones can be far off."}, "notes": ["The gradients are for atoms at rest. Vzz is the tensor's principal value of largest size. A coupling is the size of eQVzz/h, for the isotope's tabulated quadrupole moment Q (Stone, IAEA, INDC(NDS)-0833, 2021). A site's number counts its element's sites in the structure's order.", "Spin–orbit coupling is left out, which can move the gradients at and beside In. In our tests it moved some heavy elements' by next to nothing, and Bi's in Bi₂Se₃ by over half.", "The remaining notes are on the crystal's structure and ground state.", "The gap of a halide in r²SCAN+rVV10 is typically 25 to 35% too narrow, by our tests."], "structure": {"cell": {"a": 14.21, "b": 6.067, "c": 5.247, "beta": 108.76}, "sites": [["Zn", "2a", 0, 0, 0], ["Zn", "4h", 0, 0.257, 0.5], ["In", "4i", 0.3077, 0, 0.8385], ["F", "4i", 0.0761, 0, 0.399], ["F", "4i", 0.4137, 0, 0.5643], ["F", "8j", 0.0788, 0.2413, 0.8953]], "relaxed_in": "r²SCAN+rVV10", "starting_structure": "a calculated one from the Alexandria database"}, "values": {"sites": {"Zn1": {"Vzz_1e21_V_per_m2": 2.22, "asymmetry": 0.2, "isotope": "67Zn", "quadrupole_coupling_size_MHz": 6.56, "highest_NQR_line_MHz": 1.95}, "Zn2": {"Vzz_1e21_V_per_m2": 1.6, "asymmetry": 0.39, "isotope": "67Zn", "quadrupole_coupling_size_MHz": 4.73, "highest_NQR_line_MHz": 1.38}, "In": {"Vzz_1e21_V_per_m2": -8.23, "asymmetry": 0.09, "Vzz_axis": "at 48° to its shortest bond (to F)", "isotope": "115In", "quadrupole_coupling_size_MHz": 154, "highest_NQR_line_MHz": 25.6}, "F1": {"Vzz_1e21_V_per_m2": -2.95, "asymmetry": 0.07}, "F2": {"Vzz_1e21_V_per_m2": -6.91, "asymmetry": 0.22}, "F3": {"Vzz_1e21_V_per_m2": -7.4, "asymmetry": 0.16}}}, "ground_state": {"method": "r²SCAN+rVV10", "program": "dft", "energy_above_hull_meV_per_atom": 62, "magnetic_order": "none"}, "notes_on_the_results": {"notes": ["By Löwdin's projections, In's p orbital along the axis of Vzz holds 0.30 electrons, and the two across it 0.19 each on average. These counts move charge from anions to cations, so they compare only between sites with like neighbours, and to about 0.03 electron. In our tests an imbalance of under 0.2 electron followed the gradient poorly."]}, "run_times": {"this_property": ["r²SCAN+rVV10 single point with electric field gradients (13 atoms, 200 k-points): 9 s on 16 vCPUs (AMD EPYC).", "r²SCAN+rVV10 single point (13 atoms, 200 k-points): 10 s on 16 vCPUs (AMD EPYC).", "Together these used 5.1 vCPU-minutes."]}}